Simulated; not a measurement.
{"formula": "LaY5Te6", "space_group": "C2/m", "property": "orbital make-up of the electronic states", "method": {"name": "r²SCAN+rVV10, with Löwdin's projections of the states", "program": "our DFT code", "known_error": "In our tests on 61 crystals, our DFT code and VASP agreed within 0.05 eV on a centre and 1 point on a share nine times in ten, but another choice of orbitals often changes a share by 10 to 60% of itself, and typically moves a centre by 0.1 eV, or by 0.3 for an early metal's d and 0.7 for a metal's p."}, "notes": ["Our DFT code projects the states on free atoms' orbitals, made orthogonal by Löwdin's method, and our own script averages over energy, so counts and shares are approximate.", "A shell's centre is the mean energy of the middle 80% of its filled states, over all its element's atoms, and its marks are the means around their 10% and 90% points. Its count includes its share of the bonds, so a formally empty shell has one too.", "Energies are from the Fermi level, and states are counted down to −12 eV, or −17 for La 5d, Y 4d, Te 5s and Te 5p. A shell may have gaps between its marks, so its centre is a mean and needn't be a level. Weight in a distant band can pull a mark far out, and the centre too.", "Densities of states are of both spins, and are converged to about 5%, except beside narrow peaks and in dips. Those at the Fermi level are averaged over about 0.1 eV, so beside a steep edge they take in its tail.", "The rest of the states lies in shells that aren't named, such as most elements' outer s, or in no orbital, as between the atoms. Most metals' empty p shells aren't projected on, so their neighbours' counts and shares take in part of that weight.", "The d shells of La and Y are wide enough to take in part of the neighbours' states, so their weight in the filled states and at the Fermi level can be too high.", "The f shell of La is empty in the free atom, so its count is mixed in from other states, and its weight in the filled states and at the Fermi level depends much on the projection.", "These states are calculated without spin–orbit coupling, which would split Te 5p."], "values": {"filled_shells": {"La 5d": {"electrons_per_atom": 2.4, "centre_eV": null, "lower_mark_eV": null, "upper_mark_eV": -0.3}, "La 4f": {"electrons_per_atom": 0.2, "centre_eV": -2.01, "lower_mark_eV": -4.7, "upper_mark_eV": -0.1}, "Y 4d": {"electrons_per_atom": 2.2, "centre_eV": null, "lower_mark_eV": null, "upper_mark_eV": -0.3}, "Te 5s": {"electrons_per_atom": 1.6, "centre_eV": -12.87, "lower_mark_eV": -13.2, "upper_mark_eV": -12.6}, "Te 5p": {"electrons_per_atom": 4.5, "centre_eV": -4.58, "lower_mark_eV": -5.8, "upper_mark_eV": -3.6}}, "states_at_the_fermi_level_per_eV_per_atom": 0.56, "mean_states_per_eV_per_atom_in_ranges_from_the_fermi_level": {"−1.5 to 0 eV": 0.32, "−0.3 to 0 eV": 0.51, "0 to 0.3 eV": 0.67, "0 to 1.5 eV": 1.19}, "shares_at_the_fermi_level_percent": {"Y 4d": 66, "La 5d": 15, "Te 5p": 7, "La 4f": 3, "Te 5s": 1, "the rest": 8}, "states_at_the_fermi_level_per_eV_per_atom_of_its_element": {"La 5d": 0.98, "La 4f": 0.23, "Y 4d": 0.88, "Te 5s": 0.009, "Te 5p": 0.078}}, "structure": {"cell": {"a": 7.574, "b": 13.15, "c": 7.586, "beta": 109.47}, "sites": [["La", "2a", 0, 0, 0], ["Y", "2d", 0, 0.5, 0.5], ["Y", "4g", 0, 0.3334, 0], ["Y", "4h", 0, 0.1575, 0.5], ["Te", "4i", 0.2617, 0, 0.7499], ["Te", "8j", 0.2416, 0.3272, 0.7417]], "relaxed_in": "r²SCAN+rVV10", "starting_structure": "a calculated one from the Alexandria database"}, "ground_state": {"method": "r²SCAN+rVV10", "program": "our DFT code", "energy_above_hull_meV_per_atom": 32, "magnetic_order": "none"}, "notes_on_the_results": {"notes": ["Part of La 5d lies far down, among the s bands, which pull its lower mark down to −9.2 eV, and can pull its centre too, which comes out at −3.24 eV, so neither is given as a value.", "Part of Y 4d lies far down, among the s bands, which pull its lower mark down to −9.1 eV, and can pull its centre too, which comes out at −3.31 eV, so neither is given as a value.", "Within 1.5 eV of the Fermi level the density of states, per eV and atom and averaged over about 0.1 eV, is highest (2.81) at the upper end of that range. Within 1.5 eV of the Fermi level it is lowest (0.11) at the lower end of that range."]}, "run_times": {"this_property": ["Our DFT code, r²SCAN+rVV10 single point with density of states (12 atoms, 180 k-points, 1,089-point k-mesh for the density of states): 69 s on 16 vCPUs (AMD EPYC)."]}}